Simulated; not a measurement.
{"formula": "Sc6TcTl2", "space_group": "P-62m", "property": "plasma frequency and Fermi velocity", "method": {"name": "r²SCAN", "program": "The DFT code and BoltzTraP2 26.3.1", "known_error": "In our tests on 28 metals, its plasma frequencies missed the measured ones by 13% in the median and were mostly too high, most of all in the magnets Fe and FeSn, at 1.7 and 2.6 times the measured."}, "notes": ["BoltzTraP2 interpolated the bands from 247 irreducible k-points. The sums over the Fermi surface are at 300 K, without spin–orbit coupling. The plasma frequency is Drude's, unscreened. All electrons are taken to have one mean free path λ, which isn't calculated. Correlations that make electrons heavier are left out.", "These are the figures of the magnetic order that is given, and can change much with that order."], "caution": "The crystal's structure or ground state is in some doubt; see the notes after the results.", "structure": {"cell": {"a": 7.953, "c": 3.72}, "sites": [["Sc", "3f", 0.3883, 0, 0], ["Sc", "3g", 0.7586, 0, 0.5], ["Tc", "1a", 0, 0, 0], ["Tl", "2d", "1/3", "2/3", 0.5]], "relaxed_in": "r²SCAN", "starting_structure": "a calculated one from the Open Quantum Materials Database"}, "values": {"plasma_frequency_eV": 2.17, "rms_fermi_velocity_1e5_m_per_s": 2.2, "resistivity_times_mean_free_path_1e-16_ohm_m2": 26.4, "lowest_plasma_frequency_eV": 1.27, "highest_plasma_frequency_eV": 3.31, "resistivity_times_mean_free_path_along_best_axis_1e-16_ohm_m2": 12.7, "resistivity_times_mean_free_path_along_worst_axis_1e-16_ohm_m2": 57.2, "spin_polarisation_of_current_percent": 4}, "ground_state": {"method": "r²SCAN", "program": "dft", "energy_above_hull_meV_per_atom": 1, "magnetic_order": "ferrimagnetic"}, "notes_on_the_results": {"notes": ["The plasma frequency is 1.27 eV in the ab plane and 3.31 along c, with a root mean square of 2.17.", "The resistivity times λ is 57.2 × 10⁻¹⁶ Ω m² in the ab plane and 12.7 along c, with a harmonic mean of 26.4.", "The mean plasma frequency is 1.57 eV for the majority spin and 1.51 eV for the minority spin, which add in squares. In these sums the two spins have 0.36 and 0.48 states per eV and atom, with root-mean-square velocities of 2.42 and 2.02 × 10⁵ m/s. With one relaxation time, the current's spin polarisation is 4%, in favour of the majority spin.", "The remaining notes are on the crystal's structure and ground state.", "DFT often gives a metal weak moments that the real one lacks, so this one's may not be real."]}, "run_times": {"this_property": ["r²SCAN single point with band energies, 5 runs (9 atoms, 637 k-points, spin-polarised): from 36 s to 2.0 min (both of those: bands at 320 k-points) on 16 vCPUs, summing to 6.6 min.", "BoltzTraP2, band interpolation and Boltzmann transport, 3 runs (9 atoms): from 4 s (14 bands, 49 irreducible k-points) to 6 s (16 bands, 247 irreducible k-points) on 4 vCPUs (AMD EPYC), summing to 16 s.", "Together these used 1.8 vCPU-hours."]}}